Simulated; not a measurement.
{"formula": "Sr2Zn5Sn3", "space_group": "P4mm", "property": "electric field gradients and quadrupole couplings", "method": {"name": "r²SCAN", "program": "dft", "known_error": "In our tests on 74 crystals, 83 quadrupole couplings of various elements lay typically 10% from the measured ones, and within 25% four times in five, though small ones can be far off."}, "notes": ["The gradients are for atoms at rest. Vzz is the tensor's principal value of largest size. A coupling is the size of eQVzz/h, for the isotope's tabulated quadrupole moment Q (Stone, IAEA, INDC(NDS)-0833, 2021). A site's number counts its element's sites in the structure's order.", "Spin–orbit coupling is left out, which can move the gradients at and beside Sn. In our tests it moved some heavy elements' by next to nothing, and Bi's in Bi₂Se₃ by over half."], "caution": "Some of these results are doubtful; see the notes after them.", "values": {"sites": {"Sr1": {"Vzz_1e21_V_per_m2": 2.04, "asymmetry": 0.0, "isotope": "87Sr", "quadrupole_coupling_size_MHz": 15.0, "highest_NQR_line_MHz": 2.51}, "Sr2": {"Vzz_1e21_V_per_m2": 2.05, "asymmetry": 0.0, "isotope": "87Sr", "quadrupole_coupling_size_MHz": 15.1, "highest_NQR_line_MHz": 2.52}, "Zn1": {"Vzz_1e21_V_per_m2": -0.38, "asymmetry": 0.0, "Vzz_axis": "along c (towards a neighbouring Sn)", "isotope": "67Zn", "quadrupole_coupling_size_MHz": 1.11, "highest_NQR_line_MHz": 0.334}, "Zn2": {"Vzz_1e21_V_per_m2": -2.62, "asymmetry": 0.59, "Vzz_axis": "along c", "isotope": "67Zn", "quadrupole_coupling_size_MHz": 7.72, "highest_NQR_line_MHz": 2.19}, "Zn3": {"Vzz_1e21_V_per_m2": -2.52, "asymmetry": 0.39, "Vzz_axis": "along c", "isotope": "67Zn", "quadrupole_coupling_size_MHz": 7.44, "highest_NQR_line_MHz": 2.17}, "Sn1": {"Vzz_1e21_V_per_m2": -3.14, "asymmetry": 0.0}, "Sn2": {"Vzz_1e21_V_per_m2": 13.9, "asymmetry": 0.0}, "Sn3": {"Vzz_1e21_V_per_m2": 8.18, "asymmetry": 0.0}}}, "structure": {"cell": {"a": 4.485, "c": 11.551}, "sites": [["Sr", "1a", 0, 0, 0], ["Sr", "1b", 0.5, 0.5, 0.4911], ["Zn", "1a", 0, 0, 0.3741], ["Zn", "2c", 0.5, 0, 0.2645], ["Zn", "2c", 0.5, 0, 0.7426], ["Sn", "1a", 0, 0, 0.6073], ["Sn", "1b", 0.5, 0.5, 0.1267], ["Sn", "1b", 0.5, 0.5, 0.876]], "relaxed_in": "r²SCAN", "starting_structure": "a guess, made by putting other elements into another crystal's structure, and relaxing or resizing it with learned potentials"}, "ground_state": {"method": "r²SCAN", "program": "dft", "energy_above_hull_meV_per_atom": 41, "magnetic_order": "none"}, "notes_on_the_results": {"notes": ["At Zn1, a coarser mesh of k-points changes the gradient by 5%.", "At Zn2, a coarser mesh of k-points changes the gradient by 8%.", "At Sr1, Sr2, Sn1, Sn2 and Sn3, a coarser mesh of k-points may change the gradient by up to a quarter, or by 0.04 × 10²¹ V/m² where it is small.", "The remaining notes are on the crystal's structure and ground state.", "Another structure of this formula, one from Alexandria in space group Ibam, lies 21 meV per atom below the crystal."]}, "run_times": {"this_property": ["r²SCAN single point with electric field gradients (10 atoms, 1,620 k-points): 41 s on 16 vCPUs (AMD EPYC).", "r²SCAN single point with electric field gradients (10 atoms, 784 k-points): 48 s on 4 vCPUs (Intel Xeon).", "Together these used 14 vCPU-minutes."]}}